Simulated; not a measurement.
{"formula": "Ca6O5F", "space_group": "C2/m", "property": "Bader charges", "method": {"name": "r²SCAN, with Bader's analysis of the density", "program": "our DFT code", "known_error": "In our tests on over 100 crystals, our DFT code's and VASP's mean charges of an element differed by 0.01 e in the median, and by about 0.3 e at most, in perchlorates, where our DFT code's match a calculation with all the electrons."}, "notes": ["A Bader charge is not an oxidation state: in a salt it's usually smaller, and in an alloy it also counts how the atoms share the space.", "Our own script averages the atoms' charges, and gives any maximum of the density on a bond between two like atoms of a non-metal or metalloid to those atoms.", "Electrons between the atoms, as in an electride, count as an atom's unless the density has a maximum there."], "structure": {"cell": {"a": 5.886, "b": 10.188, "c": 5.882, "beta": 109.52}, "sites": [["Ca", "4i", 0.2409, 0, 0.7588], ["Ca", "8j", 0.2419, 0.1727, 0.2445], ["O", "2a", 0, 0, 0], ["O", "4g", 0, 0.3353, 0], ["O", "4h", 0, 0.167, 0.5], ["F", "2d", 0, 0.5, 0.5]], "relaxed_in": "r²SCAN", "starting_structure": "a calculated one from the Alexandria database"}, "values": {"mean_charges_e": {"Ca": 1.45, "O": -1.56, "F": -0.9}, "mean_basin_volumes_Å3": {"Ca": 12.1, "O": 15.9, "F": 14.0}}, "ground_state": {"method": "r²SCAN", "program": "our DFT code", "energy_above_hull_meV_per_atom": 113, "magnetic_order": "none"}, "notes_on_the_results": {"notes": ["The remaining notes are on the crystal's structure and ground state.", "The ground state's Fermi level lies about 0.8 eV above a gap of about 4.4 eV, with 1 electron between them for every 12 atoms."]}, "run_times": {"this_property": ["Our DFT code, r²SCAN single point with Bader charges (12 atoms, 576 k-points): 14 s on 16 vCPUs (AMD EPYC)."]}}